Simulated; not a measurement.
{"formula": "Y2ScAs3", "space_group": "P-3m1", "property": "band gap", "method": {"name": "HSE06, without phonons or spin–orbit coupling", "program": "dft", "known_error": "In our tests HSE06 closed several narrow gaps, of up to 0.3 eV, and an optical one of 0.75 eV. A zero can also be false where the real crystal has a lower symmetry."}, "values": {"band_gap_eV": 0.0}, "structure": {"cell": {"a": 4.041, "c": 9.879}, "sites": [["Y", "2d", "1/3", "2/3", 0.3274], ["Sc", "1a", 0, 0, 0], ["As", "1b", 0, 0, 0.5], ["As", "2d", "1/3", "2/3", 0.8461]], "relaxed_in": "r²SCAN", "starting_structure": "a calculated one from the Open Quantum Materials Database"}, "ground_state": {"method": "r²SCAN", "program": "dft", "energy_above_hull_meV_per_atom": 15, "band_gap_eV": 0.0, "magnetic_order": "none"}, "run_times": {"this_property": ["HSE06 single point (6 atoms, 144 k-points): 24 s on 16 vCPUs (AMD EPYC)."]}}